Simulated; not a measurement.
{"formula": "AgBiP2Se6", "space_group": "R-3", "property": "refractive index and optical absorption", "method": {"name": "r²SCAN+rVV10 by independent particles, moved to HSE06's gap, without excitons, local fields, phonons or spin–orbit coupling", "program": "dft", "known_error": "In our tests on 54 crystals with direct gaps over 1.2 eV, it missed the refractive index measured below the gap by 3% on average, while Abbe numbers were about a quarter too high, and absorption near the edge was often only half the measured."}, "notes": ["Local fields would lower the index and the absorption most for light polarised perpendicular to its layers. In our tests on four layered semiconductors, that index less the one within the layers was 0.2 to 0.6 too high, so a large birefringence may be half the real one, and a small one many times too small or of the wrong sign. If p, d or f levels of Bi form a band edge, spin–orbit coupling mixes them, which can shrink the spread between polarisations.", "The onsets share the error of HSE06's gap. In our tests on 56 compounds of Tl, Pb or Bi, HSE06 without spin–orbit coupling missed the measured gap by 0.5 eV on average, and was usually too wide.", "The remaining notes are on the crystal's structure and ground state.", "r²SCAN+rVV10 puts Cu's and Ag's filled d levels too high, so such a compound's gap is typically 0.6 to 1.1 eV too narrow, and can close.", "With spin–orbit coupling a gap in r²SCAN+rVV10 is usually too narrow, so it needn't be nearer the real one than the gap without."], "caution": "Some of these results are doubtful; see the notes after them.", "values": {"refractive_index_at_long_wavelengths": 3.07, "electronic_permittivity": 9.42, "refractive_index_at_589_nm": 3.69, "refractive_index_at_589_nm_by_polarisation": {"across c": 3.87, "along c": 3.3}, "birefringence_at_long_wavelengths": 0.399, "birefringence_at_589_nm": 0.569, "abbe_number": null, "onset_of_direct_absorption_at_1_per_μm_eV": 2.23, "onset_above_band_gap_eV": 0.18, "onset_of_direct_absorption_at_10_per_μm_eV": 2.44, "direct_absorption_at_589_nm_per_μm": 0.39, "efficiency_of_an_ideal_solar_cell_0.5_μm_thick_by_direct_absorption_percent": 17.9}, "structure": {"cell": {"a": 6.665, "c": 40.044}, "sites": [["Ag", "6c", 0, 0, 0.0932], ["Bi", "6c", 0, 0, 0.4125], ["P", "6c", 0, 0, 0.2223], ["P", "6c", 0, 0, 0.2789], ["Se", "18f", 0.0009, 0.3746, 0.6274], ["Se", "18f", 0.0113, 0.6475, 0.8716]], "relaxed_in": "r²SCAN+rVV10", "starting_structure": "a measured one from the Crystallography Open Database"}, "ground_state": {"method": "r²SCAN+rVV10", "program": "dft", "energy_above_hull_meV_per_atom": 0, "magnetic_order": "none"}, "notes_on_the_results": {"notes": ["Every transition is moved up by 0.39 eV, which makes the least direct gap 2.06 eV, as in HSE06. That is also its band gap, to within 0.02 eV.", "The transition across r²SCAN+rVV10's least direct gap, at Γ, is allowed: its Kane energy 2|p|²/m is 1.10 eV, as a mean over polarisations (0.00 across c and 3.3 along c).", "Some polarisation reaches 1 per μm at 2.09 eV, and at 2.25 eV all of them do, a spread of 0.16 eV. By axis, it is first reached at 2.25 eV across c and 2.09 eV along c.", "Up to 9 eV, the mean ε₂, smoothed, has peaks of 15 at 3.2 eV and 12 at 4.1 eV.", "Light of 589 nm lies above the direct gap, so the index there is the real part of a complex one, which we haven't tested and which can change fast with the wavelength. The mean index rises by 0.6294 from 656 to 486 nm, for an Abbe number of 4.3, which doesn't count, since the crystal absorbs at or near those wavelengths.", "Sunlight (AM1.5G) offers 13.6 mA/cm² above the band gap of 2.05 eV, of which a film 500 nm thick on a mirror, with no reflection at its front, absorbs 11.1. With only the radiative loss of a perfect absorber with that gap, a film's efficiency would be 17.9%.", "Spin–orbit coupling, which is left out, narrows the least direct gap by 0.47 eV, and may move the onsets by as much. The absorption at 589 nm could then be much stronger. A solar cell's efficiency could be far from this one.", "The remaining notes are on the crystal's structure and ground state.", "The ground state's band edges weren't searched for again with spin–orbit coupling, so its gap with that may be too wide."]}, "run_times": {"this_property": ["HSE06 single point with band energies (20 atoms, 25 k-points, bands at 3 k-points): 41 s on 16 vCPUs (AMD EPYC).", "r²SCAN+rVV10 single point with independent-particle optics, 2 runs (20 atoms, 49 k-points): 25 s (1 k-point for the optics, 36 empty bands) and 3.0 min (93 empty bands) on 16 vCPUs (AMD EPYC).", "Together these used 65 vCPU-minutes."]}}